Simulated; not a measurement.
{"subject": "a clean grain boundary", "material": "Al (fcc)", "boundary": "Σ17 (410)[001] symmetric tilt boundary", "method": "Plane-wave PAW DFT in our DFT code, at 0 K, without vibrations or spin–orbit coupling. The cell is a periodic bicrystal of 56 atoms, with two equivalent boundaries about 14 Å apart. r²SCAN relaxed its atoms (to 0.01 eV/Å, from a shaken start in place of the program's test for saddles) and its third vector, with the other two held at r²SCAN's bulk lattice. The boundary's energy is the bicrystal's excess over the perfect crystal, on the same k-points in the plane. The work of separation is the energy to part one boundary into two faces in the same repeat, so it has no plastic work and no larger reconstruction. The faces are as the cut leaves them, and may keep part of the boundary. r²SCAN relaxed the faces on a coarser mesh, and their energy is on the bicrystal's. The values in PBEsol and RPBE are single points on r²SCAN's structures, scaled evenly to each method's own bulk volume. The bicrystal's mesh has 168 k-points, a Gaussian smearing of 0.15 eV is extrapolated to none, and the smooth cutoff's middle is 450 eV in r²SCAN, 450 eV in PBEsol and 450 eV in RPBE. The search for lower electronic states was on for these energies.", "search": "Potentials only proposed the structures. 987 trials, many with annealing, varied the grains' slide and the boundary's number of atoms, in repeats of up to 2 coincidence cells. Most ran on the learned potential NEP89, and the learned potential PET-MAD ranked the best. The first two searches, which were independent, ended on the same energy. r²SCAN relaxed 5 candidates, and this is the lowest that ended soundly, or the simplest within 0.003 J/m² plus 0.7% of it. The cut is the weakest that the potential found among 34 flat and wavy ones.", "lab_check": "This sort missed its lab check, of clean boundaries in metals. The median of three of our higher-energy boundaries stood for a polycrystal. The energies were measured hot, and ours are at 0 K. Works of separation are unchecked.", "our_tests": "These are of samples from all our crystals. Of 62 boundaries searched again, about three times as long and from other seeds, 4 fell by 3 to 5% in energy and no other by over 1%. In 30, grains 1.7 times as thick changed the energy by 1.3% on average (at most 6.5%), and the excess volume by 0.03 Å (10% of its mean). Relaxing 13 again, with no symmetry and the program's own tolerances and test for saddles, left 12 within 0.5%, while one grain of the other transformed. On six, VASP's r²SCAN was within 3% of our DFT code's in the work of separation, and in the energy within 4%, or 0.003 J/m² for a twin of 0.02.", "geometry": {"relation": "The upper grain is the lower one turned by 180° about the boundary's normal.", "disorientation_deg": 28.1, "lower_grain's_directions": {"x": "[001]", "y": "[1-40]"}, "r²SCAN_lattice_constants_A": [3.995, 3.995, 3.995], "in_series": ["symmetric tilt about [001], at 28.1° (the tilt angle, which is 0° on (100))"]}, "boundary_energy_J_m2": {"r²SCAN": 0.667, "PBEsol": 0.562, "RPBE": 0.495}, "work_of_separation_J_m2": {"r²SCAN": 1.64, "PBEsol": 1.8, "RPBE": 1.36}, "agreement": "The methods agree on the sign of the boundary's energy, and span 26% of r²SCAN's value. The methods agree on the sign of the work of separation, and span 27% of r²SCAN's value.", "r²SCAN_plain_faces": {"about": "r²SCAN relaxed the perfect crystal's slab, 14 Å thick or more and in its smallest repeat, at the flat cut on this plane that the potential found weakest. Where the grains' planes differ, it's the mean of their two slabs. The work to those faces is the work of that cleaving less the boundary's energy.", "work_of_cleaving_the_perfect_crystal_J_m2": 2.31, "work_of_separation_to_those_faces_J_m2": 1.64}, "r²SCAN_form": {"about": "A bond joins atoms within 3.41 Å. An atom is disturbed if its nearest shells, of twelve or more atoms, lie, as a root mean square, over a tenth of the shortest bond from their places in either grain. A hole's radius is the distance from its middle to the nearest nucleus. Counts are for one boundary.", "excess_volume_A3_per_A2": 0.39, "repeat_in_coincidence_cells": 1, "repeat's_area_A2": 32.9, "the_boundary's_plane_is": "no mirror or glide plane", "disturbed_atoms_per_nm2": 27.4, "net_bonds_missing_per_nm2": 18.2, "bonds_cut_in_separation_per_nm2": 36.5, "shortest_distances_A": {"bicrystal": {"Al–Al": 2.59}, "bulk": {"Al–Al": 2.82}}, "roomiest_hole's_radius_A": {"bicrystal": 2.3, "bulk": 2.0}}, "r²SCAN_sites": {"about": "The 12 most disturbed of the boundary's unlike sites, and then the bulk's.", "columns": ["element", "height_over_the_boundary_A", "in_each_repeat", "bonds", "shortest_bond_A", "mean_bond_A", "voronoi_volume_A3"], "rows": [["Al", 0.09, 1, 10, 2.65, 2.72, 15.3], ["Al", -1.17, 1, 10, 2.59, 2.81, 17.3], ["Al", 0.3, 1, 11, 2.87, 3.04, 20.4], ["Al", 1.41, 1, 10, 2.59, 2.77, 16.6], ["Al", 0.08, 1, 12, 2.84, 2.9, 17.4], ["Al", 1.86, 1, 11, 2.69, 2.81, 16.6], ["Al", -1.65, 1, 11, 2.69, 2.82, 16.7], ["Al", -2.41, 1, 10, 2.66, 2.82, 17.1], ["Al", -2.0, 1, 12, 2.65, 2.88, 16.7], ["Al", -2.99, 1, 11, 2.74, 2.81, 16.5], ["Al", 2.18, 1, 12, 2.67, 2.85, 16.3], ["Al", 2.6, 1, 12, 2.67, 2.87, 16.6], ["Al", "bulk", null, 12, 2.82, 2.82, 15.9]]}, "r²SCAN_other_forms": [{"repeat_in_coincidence_cells": 2, "boundary_energy_J_m2": 0.707, "excess_volume_A3_per_A2": 0.36}, {"repeat_in_coincidence_cells": 1, "boundary_energy_J_m2": 0.754, "excess_volume_A3_per_A2": 0.48}], "r²SCAN_structure": {"about": "The relaxed bicrystal, in Cartesian Å. One boundary lies at z = 13.95, and the other at about 0.", "cell": [[3.995, 0.0, 0.0], [-1.997, 8.235, 0.0], [0.0, 0.0, 27.9]], "atoms": ["Al -1.00 6.57 0.08", "Al 3.00 0.36 0.09", "Al 1.00 4.52 0.30", "Al 3.00 2.70 1.41", "Al 1.00 0.72 1.86", "Al 1.00 6.92 2.18", "Al -1.00 5.10 2.60", "Al 1.00 3.18 3.20", "Al 3.00 1.18 3.74", "Al -1.00 7.47 4.17", "Al 1.00 5.55 4.63", "Al 3.00 3.63 5.12", "Al 1.00 1.68 5.63", "Al 1.00 7.97 6.11", "Al -1.00 6.03 6.59", "Al 1.00 4.09 7.07", "Al 3.00 2.16 7.56", "Al 1.00 0.22 8.04", "Al 1.00 6.51 8.52", "Al -1.00 4.56 9.02", "Al 1.00 2.64 9.52", "Al 3.00 0.72 9.98", "Al -1.00 7.01 10.42", "Al 1.00 5.02 10.96", "Al 3.00 3.10 11.54", "Al 1.00 1.28 11.95", "Al 1.00 7.46 12.30", "Al -1.00 5.45 12.78", "Al 3.00 1.67 14.03", "Al -1.00 7.88 14.04", "Al 1.00 3.72 14.25", "Al -1.00 5.53 15.36", "Al 1.00 7.52 15.81", "Al 1.00 1.31 16.13", "Al 3.00 3.14 16.55", "Al 1.00 5.05 17.14", "Al -1.00 7.06 17.69", "Al 3.00 0.76 18.12", "Al 1.00 2.68 18.58", "Al -1.00 4.61 19.07", "Al 1.00 6.55 19.58", "Al 1.00 0.27 20.06", "Al 3.00 2.21 20.54", "Al 1.00 4.14 21.02", "Al -1.00 6.07 21.51", "Al 1.00 8.01 21.99", "Al 1.00 1.73 22.47", "Al 3.00 3.67 22.97", "Al 1.00 5.59 23.47", "Al -1.00 7.52 23.93", "Al 3.00 1.22 24.37", "Al 1.00 3.22 24.91", "Al -1.00 5.14 25.49", "Al 1.00 6.96 25.90", "Al 1.00 0.77 26.25", "Al 3.00 2.78 26.73"]}, "run_times": ["search for the boundary's low forms, on the learned potential NEP89 (in LAMMPS) and the learned potential PET-MAD, 2 runs: 344 to 375 s each on 16 vCPUs (AMD EPYC).", "r²SCAN relaxation of the bulk, in our DFT code (1 atoms): 8 s on 16 vCPUs (AMD EPYC).", "r²SCAN relaxation of one form of the boundary, with single points of it and of the perfect crystal, in our DFT code, 5 runs (56 to 114 atoms): 152 to 551 s each on 16 vCPUs (AMD EPYC, Intel Xeon, Intel Xeon 6975P-C).", "r²SCAN single points of the bicrystal and the perfect crystal, in our DFT code, 2 runs (56 atoms): 165 to 396 s each on 16 vCPUs (Intel Xeon, Intel Xeon 6975P-C).", "search for the weakest cut, on the learned potential PET-MAD (56 atoms): 51 s on 16 vCPUs (AMD EPYC).", "r²SCAN relaxation and single point of the cleaved cell, in our DFT code, 2 runs (29 to 56 atoms): 73 to 384 s each on 16 vCPUs (Intel Xeon 6975P-C, Intel Xeon Platinum 8259CL).", "PBEsol relaxation of the bulk, in our DFT code (1 atoms): 8 s on 16 vCPUs (AMD EPYC).", "PBEsol single points of the bicrystal and the perfect crystal, in our DFT code (56 atoms): 115 s on 16 vCPUs (Intel Xeon 6975P-C).", "PBEsol single point of the cleaved cell, in our DFT code (56 atoms): 124 s on 16 vCPUs (Intel Xeon 6975P-C).", "RPBE relaxation of the bulk, in our DFT code (1 atoms): 9 s on 16 vCPUs (AMD EPYC).", "RPBE single points of the bicrystal and the perfect crystal, in our DFT code (56 atoms): 151 s on 16 vCPUs (AMD EPYC).", "RPBE single point of the cleaved cell, in our DFT code (56 atoms): 142 s on 16 vCPUs (AMD EPYC 9755).", "r²SCAN single points of the bicrystal and the perfect crystal, in our DFT code (114 atoms): 275 s on 32 vCPUs (AMD EPYC 9755).", "search for the perfect crystal's weakest flat cut, on the learned potential PET-MAD (29 atoms): 24 s on 8 vCPUs (AMD EPYC)."]}